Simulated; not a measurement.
{"formula": "Ca2ZrSi4O12", "space_group": "P2_1/m", "property": "lattice thermal conductivity", "of": {"temperature_K": 600}, "method": {"name": "the phonons' Boltzmann equation with three-phonon, four-phonon and isotope scattering, and wave-like tunnelling between branches, on forces from r²SCAN", "program": "The DFT code, phono3py 4.13 and FourPhonon 1.3, with our own scripts for the force constants", "known_error": "In our tests near 300 K, some in PBEsol, crystals that were too anharmonic for this method or had imaginary modes came out at 0.3 to 4 times the measured value."}, "notes": ["The crystal is taken as perfectly ordered, and any mixing of its elements on one kind of site, as in a solid solution, would usually lower the conductivity, and greatly if their masses differ widely.", "An element's sites are numbered in the order in which the structure lists them.", "Wavevectors q are in the reciprocal axes of the conventional cell.", "The remaining notes are on the crystal's structure and ground state.", "The gap in r²SCAN is typically 20 to 30% too narrow, by our tests."], "caution": "Some of these results are doubtful; see the notes after them.", "values": {"conductivity_W_per_m_K": null}, "structure": {"cell": {"a": 5.329, "b": 13.697, "c": 7.416, "beta": 109.05}, "sites": [["Ca", "2a", 0, 0, 0], ["Ca", "2e", 0.1673, 0.25, 0.3132], ["Zr", "2c", 0, 0, 0.5], ["Si", "4f", 0.4315, 0.6401, 0.8846], ["Si", "4f", 0.4338, 0.6381, 0.3199], ["O", "2e", 0.6301, 0.25, 0.6309], ["O", "2e", 0.6943, 0.25, 0.1917], ["O", "4f", 0.209, 0.5667, 0.3437], ["O", "4f", 0.2147, 0.5636, 0.7586], ["O", "4f", 0.2655, 0.1193, 0.5448], ["O", "4f", 0.2744, 0.1327, 0.1201], ["O", "4f", 0.402, 0.6266, 0.0952]], "relaxed_in": "r²SCAN", "starting_structure": "a calculated one from the Materials Project"}, "ground_state": {"method": "r²SCAN", "program": "dft", "energy_above_hull_meV_per_atom": 12, "magnetic_order": "none"}, "notes_on_the_results": {"notes": ["The conductivity isn't settled, since at 600 K the calculated widths of its phonons are on average 9.4% of their frequencies, and we trust this perturbation theory only up to 8%. Without four-phonon scattering, whose calculated rates are unsure once they are so high, the mean width would be 6.1%. The fitted force constants give no imaginary phonon.", "The solution itself came to 1.55 W/(m K), as a mean over directions. That and the figures below may be far off, and count as no values. In our tests, crystals that were too anharmonic mostly came out at 0.4 to 0.9 times their measured conductivities, but CuI at 4 times. The force constants were fitted to the forces in 70 randomly displaced supercells, with Born charges found by perturbation theory with r²SCAN.", "By direction, the solution came to 1.46 W/(m K) along a, 1.60 along b and 1.64 along c, and its principal values are 1.42, 1.60 and 1.64. The lowest lies 6° from the normal to b and c.", "The heat capacity is 2.68 MJ/(m³ K). In displacements as large as classical thermal motion's, the cubic forces are 19% of the harmonic ones. The strongest bonds set that figure, which says little of a loosely held atom. Over all the modes, most of which carry little heat, the phonons' widths are on average 9.4% of their frequencies, and would be 6.1% without four-phonon scattering. Four-phonon collisions make 22% of the scattering of those that carry the heat.", "Half of the heat is carried by phonons below 63 cm⁻¹, and nine tenths below 502, in a spectrum that reaches 1192 and whose widest gap runs from 784 to 889. Half is carried by free paths of over 3.7 nm, in modes that hold 0.59% of the heat capacity. Half is carried by phonons that are faster than 2.9 km/s, and half by those that live longer than 1.2 ps. These medians follow whichever modes still carry the heat, so more scattering can raise them.", "By frequency, in steps of 100 cm⁻¹ from zero, the shares of the heat are 60, 12, 7, 5, 6, 2, 2, 1, 0 and 2%, with 3% above 1000. By branch, counted from the lowest at each wavevector, the first 6 carry 22, 23, 7, 5, 2 and 1%, and the other 108 together 40%.", "These are the 8 modes with the largest shares of the heat on this mesh of 135 wavevectors, each with its number of equivalent wavevectors, its frequency, speed and lifetime, and their joint share: branch 2 at q = (0, 1/3, 0), ×2, 35 cm⁻¹, 4.2 km/s, 6.2 ps, 4.3%; branch 1 at q = (1/9, 0, 0), ×2, 25 cm⁻¹, 3.4 km/s, 10 ps, 3.6%; branch 1 at q = (1/9, 1/3, 0), ×4, 38 cm⁻¹, 3.3 km/s, 5.3 ps, 3.6%; branch 1 at q = (0, 0, 1/5), ×2, 37 cm⁻¹, 4.1 km/s, 5.2 ps, 3.5%; branch 2 at q = (1/9, 0, 0), ×2, 30 cm⁻¹, 4.0 km/s, 7.1 ps, 3.5%; branch 3 at q = (1/9, 0, 0), ×2, 47 cm⁻¹, 5.7 km/s, 3.3 ps, 3.3%; branch 2 at q = (1/9, 1/3, 0), ×4, 42 cm⁻¹, 3.7 km/s, 3.9 ps, 3.3%; branch 4 at q = (0, 1/3, 0), ×2, 62 cm⁻¹, 4.7 km/s, 3.4 ps, 3.0%. The modes nearest Γ also stand for the longer waves that the mesh misses, so their shares, and those of the lowest frequencies, depend on the mesh. The four-phonon rates are sampled at random, so the lifetime and share of a mode that is scattered mostly that way can be far off.", "It would be 14% higher without four-phonon scattering, the same with one isotope of each element, and the same by relaxation times, which treat every collision as resisting the flow. Tunnelling between modes gives 62% of it, or 0.96 W/(m K), which is left out of the shares of the heat above. Our own correction for the longest sound waves, which phono3py's mesh samples poorly, gives 6% of the conductivity. In grains of 100 nm, whose walls scatter every phonon, it is 1.50 W/(m K), or 97% as much. That includes 0.96 W/(m K) of tunnelling, which was calculated again with the walls' scattering added to the modes' widths. Of the heat in those grains, tunnelling aside, half is carried below 74 cm⁻¹ and nine tenths below 542, and the lowest three branches carry 48%. With tunnelling, the conductivity within such a grain is 1.40 W/(m K) along a, 1.54 along b and 1.61 along c. Tunnelling isn't calculated again for the mean values without four-phonon scattering and with one isotope of each element, but is held at 0.96 W/(m K).", "By the fitted force constants, the lowest optical mode at Γ is 65 cm⁻¹, with 46% of its kinetic energy on O (16% on O4), 20% on Zr, 18% on Si and 16% on Ca; and the lowest mode of the waves that double the cell, at q = (0, 1/2, 0), is 45 cm⁻¹, moving the atoms mostly along a, with 45% of its kinetic energy on O, 21% on Si (11% on Si2 and 10% on Si1), 19% on Zr and 15% on Ca. A mode can be low because its atoms are heavy, so these shares needn't show which atom is held most loosely.", "At 600 K its phonons are strongly damped. Heat then also shifts their frequencies, which is left out, and can change the value by a third or more.", "A separate calculation of its harmonic spectrum, by frozen waves, found no imaginary mode at its own wavevectors."]}, "run_times": {"this_property": ["Drawing of randomly displaced supercells: 5 s on 4 vCPUs (Intel Xeon).", "r²SCAN single point, 74 runs: from 10 s (114 atoms, 2 k-points) to 66 s (190 atoms, 6 k-points) on 16 vCPUs, summing to 27 min.", "r²SCAN DFPT permittivity and Born charges with their ground state (38 atoms, 20 k-points, further k-points of its own for the field's response): 41 s on 16 vCPUs (Intel Xeon).", "phono3py and FourPhonon, phonon Boltzmann transport with three-phonon scattering and randomly sampled four-phonon processes, after a fit of force constants to given forces (38 atoms, 135 three-phonon q-points): 19 min on 16 vCPUs (Intel Xeon).", "Together these used 12 vCPU-hours."]}}